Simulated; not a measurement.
{"material": "amorphous SiO₂/largely crystalline HfO₂ with an oxide layer of 75% La and 25% Dy", "family": "dipole layers between amorphous silica and largely crystalline hafnia", "design": {"dopant": "La", "codopant": "Dy", "share": 25}, "added_cations_1e14_per_cm2": {"Dy": 1.81, "La": 5.44}, "method": "Learned potentials made this structure. NEP89 quenched the two films, and PET-MAD relaxed them, and then, with every mass set to 25 u, melted the middle of the stack at 5000 K, held it at 3200 K for 4.5 ps, cooled it to 1400 K in 9 ps and then to 100 K, and relaxed it. r²SCAN in our DFT code at 500 eV (PAW, Γ point, dipole correction) then relaxed it for up to 12 steps, towards 0.12 eV/Å. Atoms tagged 0 stayed where the potentials put them, and those tagged 2 moved as one body. The undoped stacks' and crystalline oxides' values were calculated beforehand in our DFT code, with the same PAW files. A threshold shift is the vacuum step of a blank, which is the same stack with a layer of HfO₂, less this stack's. The learned potential is poor for open 4f shells, so it melted Y in place of Dy, and only the DFT relaxation tells the two apart. There Dy is trivalent, with its 4f electrons held in the core, so their levels are left out of the gap.", "check_against_measurements": "This method missed its check: for six elements, differences between mean shifts were 0.32 V off, where 0.25 was allowed and predicting no change gives 0.44. That supports a large change's direction, and not its size. The other quantities are unchecked. Measured with Dy alone, in other stacks: about −0.25 V from a 1 nm cap, of which an unknown share reached the interface (Van Elshocht et al., Journal of Vacuum Science and Technology B 27, 209, 2009).", "limits": "There is no silicon channel, gate metal or fixed charge, and the layer was put at the interface by hand. The potentials have no explicit long-range electrostatics. PET-MAD's energies favour large dipoles more than r²SCAN's do, so it probably exaggerates differences between layers. The slab's free faces can set its gap. The melt's height is fixed by an assumed volume for each oxide, which the added thickness mostly repeats.", "note": "This is one small glass. Its step scatters from glass to glass by 0.6 to 1.2 V, depending on the layer, so only the mean of many is a prediction. A state's shares are as our DFT code divides it among the atoms, and another division would give other shares.", "caution": "Some of these results are doubtful; see the notes after them.", "zero_of_the_shifts": "The blank only adds HfO₂ to HfO₂, which should shift nothing, yet its vacuum step lies 0.26 ± 0.05 V from that of the stack with no layer, for an unknown cause. So the zero of these shifts is unsure by about that much, and those from the blank were mostly more negative than the measured ones.", "threshold_shift_of_all_cells_V": {"mean": -0.62, "standard_error": 0.06, "cells": 127, "mean_from_the_stack_with_no_layer": -0.359}, "r2SCAN": {"vacuum_step_hafnia_less_silica_eV": -0.373, "slab_gap_eV": 4.39, "highest_filled_state_shares": {"O": 0.96, "Si": 0.0, "Hf": 0.04, "La": 0.0, "Dy": 0.0}, "lowest_empty_state_shares": {"O": 0.33, "Si": 0.05, "Hf": 0.03, "La": 0.59, "Dy": 0.0}, "threshold_shift_V": -1.212, "largest_force_left_eV_per_angstrom": 0.8, "dopants": {"Dy": {"effective_coordination_number": 6.36, "oxygen_bond_angstrom": 2.298, "share_of_its_oxygens_on_Si": 0.07, "share_of_its_oxygens_on_Hf": 1.0}, "La": {"effective_coordination_number": 5.4, "oxygen_bond_angstrom": 2.422, "share_of_its_oxygens_on_Si": 0.42, "share_of_its_oxygens_on_Hf": 0.65}}, "Si_O_Si_bridges": 42, "oxygens_on_one_Si": 11, "O_O_bonds": 0}, "structure_from_the_learned_potentials": {"cell_angstrom": [10.5, 10.5, 29.0], "elements": "O O Si O O O O Si O O O Si O O O Si O Si Si O O O O O O O Si O Si Si O O O Si O O Si O Si O Si O O O O Si O O Si O Si O O O O Si O O Si O O Si Si O O Si Si O Si Si O O O Hf O Hf O Hf Hf Hf Hf Hf O O O O O Hf O O O O O O O Hf O Hf O Hf O Hf O O Hf O Hf O Hf O O O Hf O O O O Hf O O O O O Hf O Hf Hf O O O Hf O Hf O O O O Hf O Hf O O O O O La O O O O La O O Dy La Dy La La O O O O La O", "tags": "01110110011110011111010011011001010100000110011000001100011110110000110111122212122222121112121122212221112212111122212212121121121111112222212111111111111111111111", "positions_angstrom": [[8.967, 6.445, 8.071], [7.595, 1.0, 16.554], [2.229, 4.775, 11.889], [5.026, 6.67, 9.699], [9.405, 0.626, 7.957], [7.597, 4.614, 12.205], [9.268, 5.036, 10.214], [9.169, 3.607, 6.202], [5.308, 5.463, 5.243], [5.883, 6.589, 12.233], [0.062, 0.614, 10.476], [4.599, 6.615, 11.267], [10.302, 7.715, 13.666], [7.286, 8.563, 7.834], [1.901, 3.538, 7.484], [7.19, 9.064, 10.983], [8.051, 0.024, 10.36], [2.068, 4.399, 8.88], [9.611, 10.443, 9.418], [2.738, 9.406, 9.504], [4.008, 9.13, 7.324], [3.682, 4.626, 8.916], [6.119, 5.39, 7.676], [0.86, 5.498, 8.744], [5.943, 1.525, 11.092], [9.977, 3.588, 12.385], [3.455, 10.267, 8.319], [3.759, 9.725, 16.076], [2.865, 9.224, 11.108], [6.698, 5.622, 6.124], [3.082, 10.198, 5.162], [8.248, 2.711, 10.502], [2.336, 0.606, 7.495], [7.574, 1.46, 11.236], [7.866, 4.524, 5.777], [2.232, 3.546, 12.938], [9.377, 0.523, 6.33], [7.292, 7.122, 5.768], [1.704, 3.716, 5.881], [3.676, 7.601, 5.028], [1.979, 0.696, 5.9], [1.469, 8.913, 11.87], [5.737, 9.494, 10.401], [3.804, 6.419, 7.208], [4.608, 0.813, 8.842], [6.624, 5.466, 13.161], [7.374, 9.101, 12.53], [8.884, 2.026, 5.878], [8.414, 7.812, 8.745], [9.402, 3.874, 7.787], [4.685, 5.792, 8.399], [0.396, 0.261, 5.752], [1.776, 4.017, 10.467], [5.56, 4.458, 13.862], [2.661, 4.949, 5.318], [9.754, 5.168, 8.692], [0.123, 4.007, 5.52], [1.566, 6.188, 12.48], [2.347, 9.688, 15.19], [3.756, 5.283, 11.595], [7.728, 7.747, 10.223], [7.172, 8.71, 6.201], [8.83, 4.004, 11.365], [8.057, 1.401, 12.74], [8.358, 9.813, 5.832], [4.127, 9.036, 5.707], [3.829, 6.07, 5.625], [2.122, 2.226, 5.324], [1.284, 7.731, 13.075], [4.971, 0.425, 10.426], [5.762, 9.239, 5.535], [9.66, 8.849, 9.053], [7.316, 1.551, 19.832], [7.783, 1.913, 14.793], [3.984, 1.56, 20.151], [3.94, 9.38, 22.437], [0.438, 5.499, 23.917], [2.187, 1.543, 23.541], [5.714, 0.084, 16.412], [7.435, 4.136, 22.447], [5.607, 5.524, 19.768], [2.188, 6.796, 23.545], [9.178, 5.546, 21.966], [7.44, 7.944, 23.972], [9.176, 0.295, 21.954], [0.438, 7.941, 23.968], [3.806, 3.657, 16.022], [0.437, 4.133, 22.443], [7.415, 9.553, 20.227], [9.594, 1.777, 18.53], [3.792, 6.677, 19.643], [5.69, 8.265, 22.156], [5.56, 4.135, 18.267], [2.186, 5.545, 21.962], [2.362, 4.388, 18.279], [0.354, 8.165, 17.642], [7.435, 2.691, 23.97], [7.437, 9.382, 22.438], [9.184, 3.019, 22.154], [9.247, 5.465, 19.766], [9.187, 8.266, 22.153], [0.436, 9.381, 22.439], [7.432, 0.249, 23.912], [0.456, 4.402, 20.383], [7.54, 8.292, 18.209], [0.438, 10.087, 20.349], [9.183, 1.545, 23.54], [5.686, 3.019, 22.156], [2.33, 0.1, 19.792], [5.689, 5.548, 21.964], [2.225, 0.652, 14.42], [6.008, 6.807, 18.167], [2.291, 5.022, 16.431], [2.27, 1.504, 18.287], [3.939, 0.246, 23.91], [2.189, 3.016, 22.151], [0.438, 2.689, 23.963], [9.072, 0.322, 19.812], [5.685, 0.296, 21.952], [3.938, 7.94, 23.968], [7.418, 4.472, 20.253], [2.188, 8.266, 22.153], [8.157, 7.068, 19.605], [5.689, 6.795, 23.55], [5.763, 9.531, 18.278], [3.853, 2.841, 18.643], [5.685, 1.542, 23.54], [9.306, 9.468, 18.278], [3.988, 9.516, 20.278], [0.429, 0.248, 23.91], [5.676, 0.384, 19.838], [0.794, 3.809, 15.808], [2.073, 5.609, 19.892], [0.987, 9.559, 16.131], [6.706, 8.869, 16.098], [3.955, 4.244, 20.298], [7.434, 5.499, 23.928], [9.186, 6.796, 23.549], [3.934, 2.688, 23.97], [3.938, 4.132, 22.444], [2.184, 0.293, 21.958], [9.71, 1.339, 14.723], [3.937, 5.498, 23.919], [0.518, 6.754, 19.225], [7.422, 6.248, 14.359], [0.479, 1.572, 16.722], [8.931, 7.47, 16.79], [3.665, 0.175, 11.427], [3.756, 6.459, 16.469], [0.953, 6.558, 16.513], [8.35, 8.566, 14.522], [8.972, 4.655, 17.96], [5.264, 1.509, 17.893], [7.614, 2.871, 18.139], [9.488, 5.328, 15.761], [4.026, 8.101, 18.006], [4.015, 2.534, 14.044], [0.418, 1.578, 12.692], [5.824, 1.176, 14.659], [2.049, 9.014, 18.478], [7.692, 3.618, 15.764], [2.336, 8.357, 14.192], [5.704, 5.347, 16.161], [3.773, 7.968, 11.55]]}, "structure_after_r2SCAN": {"cell_angstrom": [10.5, 10.5, 29.0], "elements": "O O Si O O O O Si O O O Si O O O Si O Si Si O O O O O O O Si O Si Si O O O Si O O Si O Si O Si O O O O Si O O Si O Si O O O O Si O O Si O O Si Si O O Si Si O Si Si O O O Hf O Hf O Hf Hf Hf Hf Hf O O O O O Hf O O O O O O O Hf O Hf O Hf O Hf O O Hf O Hf O Hf O O O Hf O O O O Hf O O O O O Hf O Hf Hf O O O Hf O Hf O O O O Hf O Hf O O O O O La O O O O La O O Dy La Dy La La O O O O La O", "tags": "01110110011110011111010011011001010100000110011000001100011110110000110111122212122222121112121122212221112212111122212212121121121111112222212111111111111111111111", "positions_angstrom": [[8.967, 6.445, 8.071], [7.67, -0.751, 15.666], [2.236, 4.604, 11.773], [5.055, 6.642, 9.709], [9.405, 0.626, 7.957], [7.233, 4.334, 11.624], [9.316, 5.031, 10.214], [9.169, 3.607, 6.202], [5.308, 5.463, 5.243], [5.823, 6.375, 12.322], [0.1, 0.535, 10.462], [4.6, 6.55, 11.276], [10.112, 7.485, 13.224], [7.286, 8.563, 7.834], [1.901, 3.538, 7.484], [7.231, 9.08, 10.979], [8.066, -0.016, 10.239], [2.055, 4.373, 8.87], [9.66, 10.396, 9.383], [2.781, 9.378, 9.488], [4.008, 9.13, 7.324], [3.659, 4.645, 8.896], [6.119, 5.39, 7.676], [0.86, 5.498, 8.744], [5.968, 1.532, 10.951], [9.705, 3.626, 12.45], [3.455, 10.267, 8.319], [3.635, 8.866, 15.82], [2.88, 9.132, 11.081], [6.698, 5.622, 6.124], [3.082, 10.198, 5.162], [8.43, 2.602, 10.248], [2.336, 0.606, 7.495], [7.604, 1.458, 10.997], [7.866, 4.524, 5.777], [2.293, 3.446, 12.898], [9.377, 0.523, 6.33], [7.292, 7.122, 5.768], [1.704, 3.716, 5.881], [3.676, 7.601, 5.028], [1.979, 0.696, 5.9], [1.446, 8.709, 11.666], [5.771, 9.471, 10.389], [3.804, 6.419, 7.208], [4.608, 0.813, 8.842], [6.441, 4.94, 12.875], [7.445, 9.193, 12.519], [8.884, 2.026, 5.878], [8.414, 7.812, 8.745], [9.402, 3.874, 7.787], [4.685, 5.792, 8.399], [0.396, 0.261, 5.752], [1.785, 3.792, 10.381], [5.354, 3.904, 13.468], [2.661, 4.949, 5.318], [9.754, 5.168, 8.692], [0.123, 4.007, 5.52], [1.374, 5.947, 12.086], [2.252, 9.002, 14.948], [3.705, 5.237, 11.484], [7.745, 7.746, 10.231], [7.172, 8.71, 6.201], [8.741, 3.927, 11.221], [8.056, 1.454, 12.501], [8.358, 9.813, 5.832], [4.127, 9.036, 5.707], [3.829, 6.07, 5.625], [2.122, 2.226, 5.324], [1.109, 7.437, 12.732], [4.989, 0.379, 10.388], [5.762, 9.239, 5.535], [9.689, 8.812, 9.0], [7.314, 0.573, 19.517], [7.676, 0.845, 14.42], [3.995, 0.596, 19.632], [3.946, 8.364, 21.993], [0.444, 4.483, 23.473], [2.193, 0.527, 23.096], [5.619, -1.009, 15.97], [7.441, 3.12, 22.003], [5.536, 4.545, 19.382], [2.194, 5.78, 23.101], [9.184, 4.53, 21.521], [7.446, 6.928, 23.528], [9.182, -0.721, 21.51], [0.444, 6.926, 23.523], [3.799, 2.711, 15.75], [0.443, 3.117, 21.998], [7.413, 8.561, 19.797], [9.437, 0.786, 18.063], [3.754, 5.682, 19.212], [5.697, 7.25, 21.712], [5.529, 3.21, 17.87], [2.193, 4.529, 21.517], [2.28, 3.416, 17.774], [0.329, 7.209, 17.231], [7.441, 1.675, 23.525], [7.443, 8.366, 21.993], [9.19, 2.003, 21.709], [9.279, 4.518, 19.35], [9.193, 7.25, 21.709], [0.442, 8.365, 21.994], [7.438, -0.767, 23.467], [0.454, 3.385, 19.938], [7.512, 7.295, 17.906], [0.448, 9.16, 19.896], [9.189, 0.529, 23.095], [5.692, 2.003, 21.711], [2.342, -0.895, 19.331], [5.695, 4.532, 21.519], [2.188, 0.013, 14.279], [5.978, 5.842, 17.864], [2.239, 4.108, 15.925], [2.284, 0.497, 17.81], [3.945, -0.77, 23.466], [2.195, 2.0, 21.706], [0.444, 1.673, 23.518], [9.059, -0.658, 19.395], [5.691, -0.72, 21.507], [3.944, 6.924, 23.523], [7.423, 3.464, 19.801], [2.194, 7.25, 21.709], [8.113, 6.076, 19.283], [5.695, 5.779, 23.106], [5.795, 8.594, 17.872], [3.85, 1.867, 18.095], [5.692, 0.526, 23.096], [9.302, 8.441, 17.936], [4.004, 8.534, 19.827], [0.436, -0.768, 23.466], [5.679, -0.561, 19.409], [0.771, 2.868, 15.199], [2.068, 4.576, 19.431], [0.899, 8.783, 15.872], [6.169, 7.542, 15.66], [3.891, 3.238, 19.833], [7.44, 4.483, 23.483], [9.192, 5.78, 23.105], [3.94, 1.672, 23.525], [3.944, 3.116, 22.0], [2.191, -0.723, 21.513], [9.696, 0.614, 14.33], [3.944, 4.482, 23.475], [0.486, 5.762, 18.799], [7.438, 5.329, 14.115], [0.429, 0.744, 16.349], [8.84, 6.525, 16.433], [3.687, 0.119, 11.416], [3.682, 5.524, 16.085], [0.852, 5.6, 16.043], [8.15, 7.78, 14.389], [8.985, 3.712, 17.553], [5.426, 0.575, 17.428], [7.535, 2.034, 17.923], [9.385, 4.333, 15.326], [4.047, 7.152, 17.592], [3.981, 1.807, 13.688], [0.314, 1.557, 12.667], [5.615, 0.394, 14.388], [2.043, 7.968, 18.091], [7.533, 2.426, 15.572], [2.222, 7.758, 13.886], [5.694, 4.513, 15.827], [3.872, 7.959, 11.556]]}, "notes_on_the_results": {"known_limit": "Where our DFT code holds a lanthanide's 4f shell in the core, it uses pslibrary's PAW files with an added f projector. That projector was set by agreement with VASP, so a repeat in VASP isn't wholly independent. "}, "run_times": ["melt and quench of 2 cells with the learned potential PET-MAD, 64 runs (164 atoms): 2,838 to 6,521 s each on 4 vCPUs (AMD EPYC, Intel Xeon).", "r²SCAN relaxation in our DFT code, 127 runs (164 atoms): 148 to 838 s each on 16 vCPUs (AMD EPYC, Intel Xeon).", "HSE06 single point in our DFT code, 4 runs (164 atoms): 502 to 893 s each on 16 vCPUs (AMD EPYC, Intel Xeon)."]}